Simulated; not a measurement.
{"formula": "Sc6P2Se3S", "space_group": "C2/m", "property": "optical response and colour of a metal", "method": {"name": "r²SCAN", "program": "dft", "known_error": "In our tests on 21 metals, its reflectance near 633 nm missed the measured one by 4 percentage points in the median, but by 19 to 28 in copper, TiN and AuAl₂, and in an earlier test by 38 in VN."}, "notes": ["The spectrum is that of independent particles, without local fields or spin–orbit coupling. The free electrons' damping isn't calculated, but taken as 0.1 eV. The transitions between bands are smeared by 0.1 eV, and their lifetimes, which would smooth peaks and dips, are left out.", "A reflectance is a flat surface's at normal incidence, and the colour is that of its mirror reflection in daylight. They and ε are means over polarisations. The film is free-standing and has that mean ε, and the sunlight is AM1.5G. The sphere is far smaller than the wavelength, and a value for a range is a mean over photon energy. The dip is the lowest clear local minimum from 390 to 750 nm, and its place is only rough.", "The lowest plasmon is taken as the first energy at which ε₁ rises through zero with an ε₂ under 2, or under 5 if that zero is sharp. The strongest peak of energy loss can lie far higher. Over 8 eV ε₁ often grazes zero, so the plasmon can be many eV wide, and another zero could have counted. Its energy hasn't been tested against measurement."], "structure": {"cell": {"a": 16.643, "b": 3.777, "c": 7.651, "beta": 104.27}, "sites": [["Sc", "4i", 0.1636, 0, 0.6009], ["Sc", "4i", 0.1727, 0, 0.0693], ["Sc", "4i", 0.4925, 0, 0.2609], ["P", "4i", 0.3335, 0, 0.1673], ["Se", "2a", 0, 0, 0], ["Se", "4i", 0.335, 0, 0.6658], ["S", "2c", 0, 0, 0.5]], "relaxed_in": "r²SCAN", "starting_structure": "a calculated one from the Alexandria database"}, "values": {"unscreened_plasma_energy_of_free_electrons_eV": 3.63, "least_unscreened_plasma_energy_over_polarisations_eV": 2.84, "polarisation_of_plasmon_and_onset": "in the direction in which the crystal conducts best", "lowest_plasmon_eV": 18.39, "interband_onset_eV": null, "reflectance_percent": {"450 nm": 25, "550 nm": 20, "633 nm": 22, "650 nm": 23}, "permittivity_at_633_nm": {"ε1": 1.4, "ε2": 4.3}, "dip_in_reflectance": {"wavelength_nm": 550, "reflectance_percent": 20}, "interband_ε2": {"0.5 eV": 24, "0.75 eV": 5.1, "1 eV": 4.3, "1.25 eV": 13, "1.5 eV": 6.8, "2 eV": 4.1, "3 eV": 5.7, "5 eV": 9.0}, "colour_CIELAB": {"L*": 53, "a*": 4, "b*": -6, "C*": 7}, "sunlight_absorbed_by_an_opaque_piece_percent": 54, "daylight_through_a_10_nm_film_percent": 64, "width_of_hyperbolic_range_eV": 0.3, "absorption_of_a_small_sphere_in_water_um2_per_um3": {"400 to 700 nm": 16, "700 to 1350 nm": 18}, "mean_interband_ε2_from_800_to_2500_nm": 8.6}, "ground_state": {"method": "r²SCAN", "program": "dft", "energy_above_hull_meV_per_atom": 15, "magnetic_order": "none"}, "notes_on_the_results": {"notes": ["The free electrons' plasma energy is 3.63 eV (4.2 along b, 3.8 at 38° from c and 2.8 at 24° from a). The plasmon is given for light polarised in the direction in which the crystal conducts best. That polarisation's ε₁ first rises through zero at 1.81 eV, but with an ε₂ of 2.7 that is too damped to count as a plasmon. With such a loss a zero counts only if its width is under a fifth of its energy, and this one's width is 0.39 eV. The lowest zero that is sharp, or has little loss, is the plasmon at 18.39 eV.", "Up to 8 eV, the mean ε₂ of the transitions between bands has local peaks of 13 at 1.3 eV and 9.1 at 5.0 eV. For light polarised in the direction in which the crystal conducts best, the ε₂ of the transitions between bands is already over 1 at 0.3 eV, the lowest energy that is looked at, so no onset is given. A clear window, in which it stays under 1 just above the plasmon, is looked for only where the plasmon lies under 5 eV.", "At 633 nm, by axis, ε is 1.0 + 6.4i at 23° from a, 1.5 + 3.4i at 38° from c and 1.6 + 3.2i along b. Depending on the polarisation, the reflectance runs from 17 to 32%, a contrast of 15 points.", "Between 0.5 and 5 eV, a small sphere of it in water absorbs with its most prominent peak at 1.62 eV, where its cross-section for each volume is 41 μm² per μm³ and ε is −3.0 + 3.0i for the polarisation that absorbs most. The sphere's plasmon needs ε₁ near −3.5 and a small ε₂.", "From 0.83 eV to 1.13 eV the crystal is hyperbolic: ε₁ is negative for one polarisation and positive for another, and in both larger in size than ε₂. The loss matters least at 0.96 eV, where ε is −21 + 4.9i along b and 13 + 5.4i at 35° from c. Its lower end is set by the positive ε₁, and just beyond it ε is 3.7 + 3.9i at 34° from c. Its upper end is set by the positive ε₁, and just beyond it ε is 20 + 21i at 37° from c."]}, "run_times": {"this_property": ["r²SCAN single point with independent-particle optics (12 atoms, 288 k-points, 144-point k-mesh for the optics, 164 bands, k·p interpolation between the k-points): 59 s on 16 vCPUs (AMD EPYC)."]}}